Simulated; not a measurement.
{"material": "amorphous SiO₂/largely crystalline HfO₂ with an oxide layer of 75% Ba and 25% Eu", "family": "dipole layers between amorphous silica and largely crystalline hafnia", "design": {"dopant": "Eu", "codopant": "Ba", "share": 75}, "added_cations_1e14_per_cm2": {"Ba": 5.44, "Eu": 1.81}, "method": "Learned potentials made this structure. NEP89 quenched the two films, and PET-MAD relaxed them, and then, with every mass set to 25 u, melted the middle of the stack at 5000 K, held it at 3200 K for 4.5 ps, cooled it to 1400 K in 9 ps and then to 100 K, and relaxed it. r²SCAN in VASP at 420 eV (PAW, Γ point, dipole correction) then relaxed it for up to 12 steps, towards 0.12 eV/Å. Atoms tagged 0 stayed where the potentials put them, and those tagged 2 moved as one body. A threshold shift is the vacuum step of a blank, which is the same stack with a layer of HfO₂, less this stack's. The learned potential is poor for open 4f shells, so it melted Y in place of Eu, and only the DFT relaxation tells the two apart. There Eu is trivalent, with its 4f electrons held in the core, so their levels are left out of the gap. Our DFT code has no PAW file of Eu, Gd or Yb with 4f in the core, so VASP calculated these cells. The undoped ones are our DFT code's.", "check_against_measurements": "This method missed its check: for six elements, differences between mean shifts were 0.32 V off, where 0.25 was allowed and predicting no change gives 0.44. That supports a large change's direction, and not its size. The other quantities are unchecked. No measured shift was compared for Ba. No measured shift was compared for Eu.", "limits": "There is no silicon channel, gate metal or fixed charge, and the layer was put at the interface by hand. The potentials have no explicit long-range electrostatics. PET-MAD's energies favour large dipoles more than r²SCAN's do, so it probably exaggerates differences between layers. The slab's free faces can set its gap. The melt's height is fixed by an assumed volume for each oxide, which the added thickness mostly repeats.", "note": "This is one small glass. Its step scatters from glass to glass by 0.6 to 1.2 V, depending on the layer, so only the mean of many is a prediction. A state's shares are of its weight inside VASP's PAW spheres, and another division would give other shares.", "zero_of_the_shifts": "The blank only adds HfO₂ to HfO₂, which should shift nothing, yet its vacuum step lies 0.26 ± 0.05 V from that of the stack with no layer, for an unknown cause. So the zero of these shifts is unsure by about that much, and those from the blank were mostly more negative than the measured ones.", "threshold_shift_of_all_cells_V": {"mean": -1.198, "standard_error": 0.086, "cells": 127, "mean_from_the_stack_with_no_layer": -0.934}, "r2SCAN": {"vacuum_step_hafnia_less_silica_eV": -0.998, "slab_gap_eV": 4.075, "highest_filled_state_shares": {"O": 0.93, "Si": 0.0, "Hf": 0.03, "Ba": 0.01, "Eu": 0.03}, "lowest_empty_state_shares": {"O": 0.15, "Si": 0.0, "Hf": 0.85, "Ba": 0.0, "Eu": 0.0}, "threshold_shift_V": 0.03, "largest_force_left_eV_per_angstrom": 0.075, "dopants": {"Ba": {"effective_coordination_number": 5.83, "oxygen_bond_angstrom": 2.717, "share_of_its_oxygens_on_Si": 0.66, "share_of_its_oxygens_on_Hf": 0.55}, "Eu": {"effective_coordination_number": 5.38, "oxygen_bond_angstrom": 2.287, "share_of_its_oxygens_on_Si": 0.67, "share_of_its_oxygens_on_Hf": 0.42}}, "Si_O_Si_bridges": 40, "oxygens_on_one_Si": 16, "O_O_bonds": 0}, "structure_from_the_learned_potentials": {"cell_angstrom": [10.5, 10.5, 30.0], "elements": "O O O Si O O Si O O Si Si Si O O Si Si O Si O Si O Si Si Si O O Si O Si O O O Si Si O O Si O O Si O O Si O O O O O O O O O O Si O Si Si O O Si O O O O O O O O Si O O O O Hf Hf O O O O O O O O Hf Hf O O Hf O O O Hf O O O O Hf Hf O O O O Hf O Hf O O O Hf O Hf Hf O O O O O Hf Hf Hf O O O Hf Hf O O Hf O Hf O O O Hf O Hf O O O O Hf O Hf O O Ba O O O O Ba O Ba Eu Ba O Ba O Ba O Eu", "tags": "01101111001111000100001000001101110101111011110100001100111001111000101021211221222121121211111111222211122221221211122112212211122222112112221111111111111111111", "positions_angstrom": [[9.99, 1.163, 5.558], [6.602, 1.474, 10.974], [6.244, 9.793, 17.115], [6.334, 0.602, 7.348], [6.637, 9.121, 10.833], [7.23, 5.447, 14.152], [6.965, 2.94, 11.654], [0.562, 8.875, 12.168], [8.33, 4.993, 8.051], [7.31, 4.896, 9.315], [1.364, 2.559, 8.802], [3.023, 0.218, 9.821], [9.202, 9.506, 13.884], [0.943, 2.715, 10.36], [10.016, 8.405, 7.939], [2.273, 7.023, 7.168], [2.165, 5.665, 6.27], [7.17, 7.571, 11.018], [5.89, 4.426, 8.634], [10.462, 2.546, 6.347], [2.137, 4.033, 8.34], [7.879, 7.685, 6.125], [3.58, 7.777, 9.469], [8.198, 4.75, 6.434], [9.816, 9.944, 7.438], [5.176, 10.099, 6.796], [4.969, 8.501, 7.018], [7.59, 0.715, 6.33], [5.994, 5.442, 13.117], [7.142, 6.43, 9.87], [8.616, 7.689, 7.562], [4.513, 5.646, 13.682], [7.55, 2.037, 14.673], [0.01, 10.082, 13.178], [2.608, 6.528, 8.693], [7.758, 3.799, 10.458], [9.007, 10.452, 6.113], [1.492, 2.718, 12.865], [0.59, 6.434, 11.257], [6.238, 0.087, 10.175], [2.343, 0.674, 11.234], [3.49, 7.952, 6.574], [0.728, 6.006, 15.555], [10.339, 0.842, 12.102], [7.589, 2.501, 13.079], [4.377, 9.993, 15.266], [8.546, 9.016, 5.361], [6.401, 6.91, 12.298], [6.987, 0.029, 8.713], [0.841, 7.789, 7.217], [8.214, 6.169, 5.591], [1.482, 3.083, 5.987], [9.821, 6.778, 15.238], [5.977, 9.807, 15.496], [6.249, 7.796, 6.28], [5.566, 3.624, 7.235], [10.357, 7.81, 11.096], [3.838, 7.269, 10.934], [2.439, 1.317, 8.734], [2.477, 4.132, 6.755], [10.492, 2.224, 7.93], [5.874, 4.117, 12.081], [4.632, 0.261, 9.987], [2.681, 9.183, 9.407], [0.53, 4.439, 14.969], [5.664, 2.043, 7.548], [4.088, 3.887, 6.607], [4.992, 8.235, 8.607], [1.138, 1.715, 11.675], [6.736, 4.058, 6.187], [10.209, 8.373, 9.558], [9.41, 3.754, 6.004], [3.553, 0.454, 22.625], [9.036, 0.281, 20.529], [2.14, 5.711, 23.11], [2.369, 4.041, 18.827], [2.344, 7.312, 19.016], [8.761, 2.212, 24.59], [8.763, 9.208, 24.591], [2.34, 5.682, 20.939], [1.025, 0.461, 22.825], [6.276, 3.962, 22.825], [0.703, 9.212, 24.637], [6.253, 5.801, 19.435], [10.057, 0.46, 24.217], [2.715, 2.38, 15.443], [10.197, 9.075, 20.819], [2.141, 9.21, 23.11], [1.27, 9.536, 17.382], [8.762, 5.712, 24.592], [9.153, 2.066, 15.089], [8.829, 4.049, 20.46], [8.127, 2.159, 20.86], [4.869, 2.372, 20.503], [7.589, 5.732, 21.026], [5.275, 10.274, 19.855], [3.637, 7.324, 20.524], [1.008, 5.67, 19.143], [8.804, 7.455, 22.632], [3.511, 9.208, 24.583], [8.805, 0.456, 22.634], [0.702, 2.212, 24.638], [1.12, 9.011, 19.249], [4.88, 5.67, 20.915], [0.828, 2.484, 14.84], [6.277, 0.463, 22.824], [3.552, 3.958, 22.627], [1.024, 3.961, 22.822], [4.804, 7.461, 24.212], [10.105, 5.697, 20.664], [7.393, 9.212, 23.118], [2.139, 2.212, 23.109], [7.625, 9.135, 20.94], [5.95, 2.211, 24.638], [4.953, 4.498, 18.619], [7.638, 4.33, 18.868], [10.339, 7.486, 18.907], [4.804, 0.46, 24.21], [10.057, 3.96, 24.216], [1.255, 2.249, 18.794], [0.702, 1.834, 16.919], [1.026, 7.46, 22.824], [6.278, 7.462, 22.826], [3.73, 4.004, 20.381], [4.804, 3.96, 24.211], [5.951, 5.71, 24.639], [7.656, 7.322, 18.896], [6.584, 9.122, 18.985], [3.0, 1.043, 18.554], [7.391, 2.212, 23.116], [3.51, 2.209, 24.58], [3.511, 5.712, 24.582], [0.704, 5.71, 24.636], [10.057, 7.46, 24.216], [2.634, 9.253, 20.799], [9.011, 7.432, 20.478], [3.554, 7.456, 22.625], [2.279, 2.297, 20.905], [10.324, 3.653, 19.187], [8.802, 3.959, 22.634], [7.392, 5.712, 23.118], [5.951, 9.213, 24.638], [3.7, 0.74, 20.477], [1.011, 0.187, 14.364], [2.107, 6.614, 15.036], [8.604, 4.598, 16.375], [6.915, 0.526, 14.869], [8.111, 0.044, 18.794], [0.772, 5.628, 17.155], [6.528, 8.43, 14.874], [2.525, 5.001, 11.394], [5.141, 7.58, 19.202], [3.525, 8.072, 13.474], [8.215, 7.505, 13.938], [3.748, 4.638, 16.071], [6.736, 2.96, 15.718], [6.268, 2.089, 18.316], [8.722, 7.703, 11.6], [9.445, 10.184, 16.447], [0.293, 0.647, 19.58], [2.647, 0.368, 16.355]]}, "structure_after_r2SCAN": {"cell_angstrom": [10.5, 10.5, 30.0], "elements": "O O O Si O O Si O O Si Si Si O O Si Si O Si O Si O Si Si Si O O Si O Si O O O Si Si O O Si O O Si O O Si O O O O O O O O O O Si O Si Si O O Si O O O O O O O O Si O O O O Hf Hf O O O O O O O O Hf Hf O O Hf O O O Hf O O O O Hf Hf O O O O Hf O Hf O O O Hf O Hf Hf O O O O O Hf Hf Hf O O O Hf Hf O O Hf O Hf O O O Hf O Hf O O O O Hf O Hf O O Ba O O O O Ba O Ba Eu Ba O Ba O Ba O Eu", "tags": "01101111001111000100001000001101110101111011110100001100111001111000101021211221222121121211111111222211122221221211122112212211122222112112221111111111111111111", "positions_angstrom": [[9.99, 1.163, 5.558], [6.59, 1.481, 10.943], [6.124, 9.958, 16.934], [6.334, 0.602, 7.348], [6.566, 9.127, 10.822], [7.22, 5.427, 14.072], [6.979, 2.945, 11.59], [0.554, 8.853, 12.109], [8.33, 4.993, 8.051], [7.31, 4.896, 9.315], [1.374, 2.572, 8.776], [3.016, 0.221, 9.767], [9.216, 9.563, 13.807], [0.943, 2.727, 10.319], [10.016, 8.405, 7.939], [2.273, 7.023, 7.168], [2.165, 5.665, 6.27], [7.121, 7.583, 10.957], [5.89, 4.426, 8.634], [10.462, 2.546, 6.347], [2.137, 4.033, 8.34], [7.879, 7.685, 6.125], [3.571, 7.766, 9.454], [8.198, 4.75, 6.434], [9.816, 9.944, 7.438], [5.176, 10.099, 6.796], [4.969, 8.501, 7.018], [7.59, 0.715, 6.33], [5.982, 5.422, 13.044], [7.122, 6.434, 9.826], [8.616, 7.689, 7.562], [4.504, 5.631, 13.607], [7.611, 2.04, 14.545], [0.026, 10.097, 13.076], [2.608, 6.528, 8.693], [7.794, 3.797, 10.423], [9.007, 10.452, 6.113], [1.478, 2.723, 12.777], [0.448, 6.383, 11.205], [6.217, 0.097, 10.158], [2.341, 0.675, 11.182], [3.49, 7.952, 6.574], [0.734, 6.053, 15.328], [10.326, 0.832, 11.983], [7.665, 2.544, 12.982], [4.417, 10.128, 14.952], [8.546, 9.016, 5.361], [6.368, 6.892, 12.227], [6.987, 0.029, 8.713], [0.841, 7.789, 7.217], [8.214, 6.169, 5.591], [1.482, 3.083, 5.987], [9.813, 6.822, 15.15], [5.978, 9.894, 15.308], [6.249, 7.796, 6.28], [5.566, 3.624, 7.235], [10.316, 7.806, 11.053], [3.831, 7.267, 10.92], [2.441, 1.321, 8.682], [2.477, 4.132, 6.755], [10.492, 2.224, 7.93], [5.872, 4.105, 12.008], [4.619, 0.279, 9.951], [2.682, 9.179, 9.376], [0.486, 4.486, 14.774], [5.664, 2.043, 7.548], [4.088, 3.887, 6.607], [4.992, 8.235, 8.607], [1.132, 1.71, 11.597], [6.736, 4.058, 6.187], [10.222, 8.406, 9.538], [9.41, 3.754, 6.004], [3.519, 0.563, 22.347], [9.014, 0.377, 20.271], [2.106, 5.82, 22.832], [2.348, 4.128, 18.619], [2.324, 7.399, 18.789], [8.727, 2.321, 24.311], [8.729, 9.317, 24.312], [2.317, 5.784, 20.684], [0.991, 0.57, 22.546], [6.242, 4.071, 22.547], [0.669, 9.321, 24.358], [6.227, 5.916, 19.197], [10.023, 0.569, 23.939], [2.703, 2.511, 15.278], [10.156, 9.166, 20.56], [2.107, 9.319, 22.832], [1.311, 9.591, 17.185], [8.728, 5.821, 24.314], [9.207, 2.077, 14.958], [8.81, 4.155, 20.201], [8.113, 2.26, 20.574], [4.833, 2.48, 20.299], [7.562, 5.847, 20.764], [5.257, 10.378, 19.641], [3.616, 7.427, 20.274], [1.003, 5.762, 18.919], [8.77, 7.564, 22.354], [3.477, 9.317, 24.305], [8.771, 0.565, 22.355], [0.668, 2.32, 24.359], [1.099, 9.086, 19.033], [4.855, 5.784, 20.668], [0.812, 2.537, 14.712], [6.243, 0.572, 22.546], [3.518, 4.067, 22.348], [0.99, 4.069, 22.544], [4.77, 7.57, 23.933], [10.072, 5.797, 20.4], [7.359, 9.321, 22.839], [2.105, 2.321, 22.831], [7.595, 9.238, 20.677], [5.916, 2.32, 24.36], [4.931, 4.597, 18.414], [7.612, 4.452, 18.64], [10.324, 7.565, 18.656], [4.77, 0.569, 23.932], [10.023, 4.069, 23.938], [1.245, 2.342, 18.599], [0.717, 1.901, 16.739], [0.992, 7.569, 22.545], [6.244, 7.571, 22.548], [3.718, 4.114, 20.148], [4.77, 4.069, 23.932], [5.917, 5.819, 24.36], [7.624, 7.435, 18.641], [6.549, 9.225, 18.76], [3.007, 1.18, 18.345], [7.357, 2.321, 22.838], [3.476, 2.318, 24.302], [3.477, 5.821, 24.303], [0.67, 5.818, 24.358], [10.023, 7.569, 23.938], [2.611, 9.355, 20.541], [8.983, 7.527, 20.213], [3.52, 7.565, 22.347], [2.24, 2.385, 20.659], [10.3, 3.744, 18.938], [8.768, 4.068, 22.355], [7.358, 5.82, 22.84], [5.917, 9.322, 24.36], [3.69, 0.846, 20.244], [1.044, 0.24, 14.222], [2.058, 6.644, 14.669], [8.628, 4.613, 16.224], [6.985, 0.526, 14.659], [8.088, 0.12, 18.548], [0.923, 5.71, 16.922], [6.455, 8.445, 14.787], [2.425, 5.044, 11.614], [5.123, 7.697, 18.984], [3.671, 8.14, 13.358], [8.202, 7.542, 13.845], [3.657, 4.747, 15.984], [6.794, 2.929, 15.611], [6.267, 2.175, 18.144], [8.672, 7.769, 11.51], [9.501, 10.225, 16.316], [0.264, 0.728, 19.33], [2.717, 0.455, 16.155]]}, "run_times": ["melt and quench of 2 cells with the learned potential PET-MAD, 64 runs (161 atoms): 1,944 to 5,264 s each on 4 vCPUs (AMD EPYC, Intel Xeon).", "r²SCAN relaxation in VASP, 128 runs (161 atoms): 1,142 to 6,429 s each on 16 vCPUs (AMD EPYC, Intel Xeon).", "HSE06 single point in VASP, 4 runs (161 atoms): 1,401 to 2,580 s each on 16 vCPUs (AMD EPYC)."]}